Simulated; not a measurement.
{"formula": "Co2FeSi", "space_group": "Fm-3m", "property": "relaxed structure and ground state", "method": {"name": "LDA", "program": "dft", "in_general": "The crystal is relaxed with density functional theory in a plane-wave PAW code, using LDA, the local density approximation, with spin. DFT starts from a learned potential's guess (PET-MAD or PET-OMat) where that lies near the starting structure, and from the starting structure too where the guess goes far. A few collinear magnetic orders are tried wherever a moment survives, and the relaxation keeps the starting symmetry unless such an order lowers it. All this is at 0 K, for perfectly ordered crystals, without zero-point energy, spin–orbit coupling, a Hubbard U or long-range dispersion forces.", "caveats": ["Its PAW files were made for PBE, and in tests two programs' LDA formation energies typically differed by 0.01 eV per atom, and by 0.02 in oxides."]}, "structure": {"cell": {"a": 5.484}, "sites": [["Co", "8c", 0.25, 0.25, 0.25], ["Fe", "4a", 0, 0, 0], ["Si", "4b", 0.5, 0.5, 0.5]], "relaxed_in": "LDA", "starting_structure": "a calculated one from the Materials Project", "before_relaxation": {"space_group": "Fm-3m", "cell": {"a": 5.599}, "sites": [["Co", "8c", 0.25, 0.25, 0.25], ["Fe", "4a", 0, 0, 0], ["Si", "4b", 0.5, 0.5, 0.5]]}}, "values": {"volume_Å3_per_atom": 10.31, "density_g_per_cm3": 8.13, "formation_energy_eV_per_atom": -0.345, "band_gap_eV": 0.0, "magnetic_order": "ferromagnetic", "net_spin_moment_μB_per_formula_unit": 4.85, "largest_atomic_spin_moment_μB": 2.5}, "notes_on_the_results": {"notes": ["Relaxed Co₂FeSi: space group Fm-3m, 4 atoms in the primitive cell, 10.31 Å³ per atom, 8.13 g/cm³", "Neighbours: Co has 4 Fe at 2.37 Å, 4 Si at 2.37 Å and 6 Co at 2.74 Å. Fe has 8 Co at 2.37 Å and 6 Si at 2.74 Å. Si has 8 Co at 2.37 Å and 6 Fe at 2.74 Å. The shortest Fe–Fe distance is 3.88 Å and Si–Si 3.88 Å.", "Formation energy: −0.345 eV per atom, from ferromagnetic hcp Co (space group P6_3/mmc), hcp Fe (space group P6_3/mmc; LDA puts this form 160 meV per atom lower than bcc Fe) and Si (space group Fd-3m).", "Magnetism: ferromagnetic, with a net moment of 4.85 μB per formula unit (μ₀M = 1.370 T). The moments within atomic spheres, whose radii are about 0.4 of each atom's shortest bond and so grow with it, are Co 1.16, Fe 2.50 μB.", "This is the lowest state found from nine collinear starts. On the structure relaxed from parallel spins, rougher runs with fewer k-points give the states these energies in meV per Co or Fe atom, by the share of pairs that are opposed: parallel, 0; 1/4 of Co–Fe at 2.38 Å, 1/3 of Co–Co at 2.74 Å and half of Fe–Fe at 3.88 Å (0.8 μB on Co), +63; 1/4 of Co–Fe at 2.38 Å, half of Co–Co at 2.74 Å and half of Fe–Fe at 3.88 Å (0.7 μB on Co), +70. With each relaxed and with the full k-points, the best other state of this shape lies 61 meV per Co or Fe atom higher. One opposed order ends in a cell of another shape, which differs from this one by a strain of up to 11%, and lies 23 meV per Co or Fe atom above this state. That isn't a coupling of the spins, and isn't counted as one. The list leaves out further states, from +95 up.", "Band gap (LDA): none, so it is a metal. The density of states at the Fermi level, averaged over about 0.1 eV, is 1.50 per eV per atom. Its spin polarisation is 73%, in favour of the minority spin."]}, "run_times": {"this_calculation": ["LDA single point, 9 runs: from 4 s (4 atoms, 6×6×6 k-mesh, spin-polarised) to 17 s (8 atoms, 1,323 k-points, spin-polarised) on 4 vCPUs, summing to 80 s.", "LDA single point (16 atoms, 550 k-points, spin-polarised): 12 s on 16 vCPUs (AMD EPYC).", "LDA relaxation, 2 runs (4 atoms, spin-polarised, 5 steps): 7 s (1,024 k-points) and 18 s (17×17×17 k-mesh) on 4 vCPUs (AMD EPYC).", "LDA relaxation, 3 runs (spin-polarised): from 11 s (8 atoms, 500 k-points, 6 steps) to 28 s (16 atoms, 252 k-points, 4 steps) on 16 vCPUs, summing to 54 s.", "LDA single point, 4 runs (spin-polarised, light settings): from 5 s to 24 s (both of those: 4 atoms, 9×9×9 k-mesh) on 4 vCPUs, summing to 50 s.", "LDA single point with band energies (4 atoms, 17×17×17 k-mesh, bands at 177 k-points, spin-polarised): 11 s on 4 vCPUs (AMD EPYC).", "Together these used 29 vCPU-minutes."]}}